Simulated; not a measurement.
{"material": "amorphous SiO₂/largely crystalline HfO₂ with an oxide layer of 50% Nb and 50% Tl", "family": "dipole layers between amorphous silica and largely crystalline hafnia", "design": {"dopant": "Nb", "codopant": "Tl", "share": 50}, "added_cations_1e14_per_cm2": {"Nb": 3.63, "Tl": 3.63}, "method": "Learned potentials made this structure. NEP89 quenched the two films, and PET-MAD relaxed them, and then, with every mass set to 25 u, melted the middle of the stack at 5000 K, held it at 3200 K for 4.5 ps, cooled it to 1400 K in 9 ps and then to 100 K, and relaxed it. r²SCAN at 500 eV (PAW, Γ point, dipole correction) then relaxed it for up to 12 steps, towards 0.12 eV/Å. Atoms tagged 0 stayed where the potentials put them, and those tagged 2 moved as one body. The undoped stacks' and crystalline oxides' values were calculated beforehand in the DFT code, with the same PAW files. A threshold shift is the vacuum step of a blank, which is the same stack with a layer of HfO₂, less this stack's.", "check_against_measurements": "This method missed its check: for six elements, differences between mean shifts were 0.32 V off, where 0.25 was allowed and predicting no change gives 0.44. That supports a large change's direction, and not its size. The other quantities are unchecked. No measured shift was compared for Nb. No measured shift was compared for Tl.", "limits": "There is no silicon channel, gate metal or fixed charge, and the layer was put at the interface by hand. The potentials have no explicit long-range electrostatics. PET-MAD's energies favour large dipoles more than r²SCAN's do, so it probably exaggerates differences between layers. The slab's free faces can set its gap. The melt's height is fixed by an assumed volume for each oxide, which the added thickness mostly repeats.", "note": "This is one small glass. Its step scatters from glass to glass by 0.6 to 1.2 V, depending on the layer, so only the mean of many is a prediction. A state's shares are as the DFT code divides it among the atoms, and another division would give other shares.", "zero_of_the_shifts": "The blank only adds HfO₂ to HfO₂, which should shift nothing, yet its vacuum step lies 0.26 ± 0.05 V from that of the stack with no layer, for an unknown cause. So the zero of these shifts is unsure by about that much, and those from the blank were mostly more negative than the measured ones.", "threshold_shift_of_all_cells_V": {"mean": -0.577, "standard_error": 0.077, "cells": 125, "mean_from_the_stack_with_no_layer": -0.313}, "r2SCAN": {"vacuum_step_hafnia_less_silica_eV": -0.673, "slab_gap_eV": 3.053, "highest_filled_state_shares": {"O": 0.89, "Si": 0.0, "Hf": 0.06, "Nb": 0.0, "Tl": 0.05}, "lowest_empty_state_shares": {"O": 0.32, "Si": 0.0, "Hf": 0.04, "Nb": 0.63, "Tl": 0.01}, "threshold_shift_V": -0.692, "largest_force_left_eV_per_angstrom": 0.093, "dopants": {"Nb": {"effective_coordination_number": 4.75, "oxygen_bond_angstrom": 1.927, "share_of_its_oxygens_on_Si": 0.22, "share_of_its_oxygens_on_Hf": 0.61}, "Tl": {"effective_coordination_number": 3.06, "oxygen_bond_angstrom": 2.623, "share_of_its_oxygens_on_Si": 0.3, "share_of_its_oxygens_on_Hf": 0.6}}, "Si_O_Si_bridges": 45, "oxygens_on_one_Si": 6, "O_O_bonds": 0}, "structure_from_the_learned_potentials": {"cell_angstrom": [10.5, 10.5, 30.0], "elements": "O O O O O Si Si O Si Si Si Si O O O O O O Si O O O Si O Si Si O Si Si O O O O O O Si O O O O Si O O O O Si Si Si O O O Si Si Si O O O O O O O Si O O O Si O O Si Si O O Hf O O O Hf Hf O O O O Hf O O Hf O O Hf O Hf O O O Hf O O O O O Hf Hf O O O O O O O Hf O O O O O O O Hf Hf Hf Hf O O O O O Hf O O Hf Hf O O Hf Hf O O Hf Hf O Hf Hf O O O O O O Nb Nb Nb O O O Tl Nb O O Tl O O Tl O Tl", "tags": "00011101110100101100001110110011101000110001010010101100001001111000111112211211212111211122221112222112222221121112112221112222221211211211122111111111111111111111", "positions_angstrom": [[0.65, 7.372, 8.864], [7.923, 1.244, 9.093], [8.606, 9.774, 6.08], [2.276, 3.378, 12.957], [3.138, 9.507, 10.769], [8.052, 6.635, 10.156], [7.054, 9.508, 6.522], [6.896, 6.658, 11.271], [8.176, 2.808, 9.44], [5.482, 5.974, 11.606], [3.577, 5.791, 7.455], [3.876, 8.768, 12.081], [9.646, 9.429, 8.387], [1.666, 3.479, 5.528], [8.946, 7.946, 10.375], [0.365, 2.667, 7.626], [0.134, 4.62, 12.387], [4.589, 7.265, 12.015], [6.63, 6.561, 7.258], [2.725, 1.775, 7.149], [2.504, 6.864, 6.855], [7.392, 6.573, 8.702], [2.662, 2.354, 11.758], [1.63, 1.126, 11.561], [6.786, 3.382, 12.026], [6.426, 0.661, 8.83], [5.647, 0.582, 10.234], [9.41, 4.184, 11.471], [10.016, 9.482, 6.819], [9.395, 3.806, 5.755], [9.512, 2.95, 10.394], [9.013, 5.397, 10.488], [5.109, 9.821, 12.433], [0.58, 0.2, 6.636], [6.485, 1.823, 12.469], [1.262, 1.297, 7.639], [8.175, 3.65, 8.068], [7.003, 2.709, 5.829], [6.926, 3.349, 10.39], [4.783, 5.196, 10.393], [0.353, 3.848, 6.479], [1.536, 0.612, 9.068], [5.041, 6.431, 7.546], [4.059, 1.691, 12.118], [3.737, 4.37, 6.709], [1.055, 2.041, 17.123], [5.783, 1.675, 6.138], [3.136, 2.977, 6.144], [8.267, 3.778, 12.568], [4.432, 2.27, 5.411], [9.949, 2.266, 17.032], [7.929, 3.869, 6.481], [3.216, 4.825, 10.288], [1.761, 10.382, 10.508], [6.676, 9.743, 8.095], [6.801, 7.912, 6.353], [5.627, 1.62, 7.772], [6.175, 0.134, 5.696], [2.382, 5.561, 11.457], [0.434, 5.36, 7.096], [0.163, 8.031, 6.403], [10.223, 8.511, 9.578], [0.532, 9.354, 10.684], [5.824, 4.63, 12.554], [5.973, 9.349, 17.201], [0.928, 6.899, 7.309], [2.892, 5.455, 8.886], [7.207, 5.324, 6.371], [5.352, 0.804, 11.812], [1.679, 4.9, 12.763], [2.867, 3.24, 10.398], [1.846, 3.405, 16.949], [8.417, 0.408, 20.391], [1.462, 0.092, 22.576], [10.207, 8.197, 24.586], [3.227, 6.497, 20.982], [4.8, 7.576, 17.042], [3.21, 1.509, 23.06], [9.492, 9.291, 20.159], [8.411, 2.549, 19.6], [6.711, 0.139, 24.531], [1.904, 5.847, 14.016], [10.208, 6.757, 23.063], [8.126, 7.73, 18.081], [1.652, 6.185, 18.979], [8.654, 4.258, 20.636], [4.958, 7.872, 22.773], [6.482, 6.884, 16.087], [1.595, 0.376, 20.413], [1.207, 9.284, 19.132], [4.959, 9.345, 24.161], [8.47, 5.343, 22.577], [3.209, 0.139, 24.533], [8.456, 7.869, 22.775], [8.058, 2.392, 17.607], [3.214, 1.545, 20.927], [5.854, 2.509, 18.165], [6.705, 8.198, 24.589], [4.959, 2.623, 22.769], [6.71, 5.388, 24.532], [4.959, 4.094, 24.16], [1.78, 4.931, 20.474], [7.022, 9.211, 20.553], [10.212, 5.388, 24.536], [3.209, 5.39, 24.534], [3.21, 8.199, 24.587], [8.47, 0.092, 22.577], [1.461, 5.342, 22.577], [10.211, 0.137, 24.534], [7.315, 5.78, 17.509], [1.343, 0.786, 16.054], [8.46, 2.62, 22.774], [7.911, 0.351, 18.389], [10.049, 6.645, 21.021], [1.478, 1.133, 18.451], [1.458, 7.87, 22.776], [3.036, 8.732, 17.599], [2.654, 7.913, 19.473], [3.208, 6.76, 23.062], [6.707, 6.759, 23.063], [1.46, 9.344, 24.162], [3.068, 9.358, 20.84], [3.646, 4.091, 20.068], [3.305, 6.366, 16.275], [4.964, 0.096, 22.576], [10.211, 2.948, 24.584], [8.46, 9.343, 24.162], [6.708, 2.949, 24.586], [1.462, 2.62, 22.773], [1.462, 4.094, 24.161], [8.498, 7.625, 20.215], [3.212, 2.948, 24.586], [6.759, 6.664, 20.996], [5.118, 5.707, 20.304], [6.708, 1.51, 23.061], [8.441, 5.547, 19.203], [6.302, 4.028, 20.502], [8.463, 4.094, 24.161], [5.12, 9.729, 20.589], [6.453, 1.248, 20.967], [5.019, 2.484, 20.046], [10.211, 1.507, 23.06], [4.96, 5.345, 22.575], [8.178, 9.212, 15.289], [7.809, 4.122, 16.67], [0.092, 3.947, 20.465], [4.728, 7.901, 19.358], [9.972, 9.59, 17.214], [2.684, 7.54, 14.858], [5.471, 0.764, 17.219], [1.315, 9.742, 17.19], [1.286, 8.445, 15.682], [7.105, 1.168, 16.201], [2.695, 8.51, 13.126], [3.947, 3.74, 15.713], [8.028, 9.363, 17.082], [4.275, 8.388, 15.198], [10.296, 1.172, 20.978], [0.472, 5.384, 16.87], [5.491, 5.764, 18.264], [4.11, 1.078, 16.191], [9.054, 0.899, 14.297], [4.752, 0.464, 19.087], [7.949, 7.089, 14.101]]}, "structure_after_r2SCAN": {"cell_angstrom": [10.5, 10.5, 30.0], "elements": "O O O O O Si Si O Si Si Si Si O O O O O O Si O O O Si O Si Si O Si Si O O O O O O Si O O O O Si O O O O Si Si Si O O O Si Si Si O O O O O O O Si O O O Si O O Si Si O O Hf O O O Hf Hf O O O O Hf O O Hf O O Hf O Hf O O O Hf O O O O O Hf Hf O O O O O O O Hf O O O O O O O Hf Hf Hf Hf O O O O O Hf O O Hf Hf O O Hf Hf O O Hf Hf O Hf Hf O O O O O O Nb Nb Nb O O O Tl Nb O O Tl O O Tl O Tl", "tags": "00011101110100101100001110110011101000110001010010101100001001111000111112211211212111211122221112222112222221121112112221112222221211211211122111111111111111111111", "positions_angstrom": [[0.65, 7.372, 8.864], [7.923, 1.244, 9.093], [8.606, 9.774, 6.08], [2.318, 3.408, 12.985], [3.098, 9.526, 10.858], [8.063, 6.627, 10.158], [7.054, 9.508, 6.522], [6.908, 6.616, 11.261], [8.175, 2.812, 9.45], [5.483, 5.978, 11.608], [3.577, 5.791, 7.455], [3.873, 8.783, 12.142], [9.646, 9.429, 8.387], [1.666, 3.479, 5.528], [8.94, 7.95, 10.364], [0.365, 2.667, 7.626], [0.166, 4.608, 12.382], [4.587, 7.292, 11.968], [6.63, 6.561, 7.258], [2.725, 1.775, 7.149], [2.504, 6.864, 6.855], [7.392, 6.573, 8.702], [2.661, 2.382, 11.774], [1.606, 1.169, 11.568], [6.785, 3.396, 12.027], [6.426, 0.661, 8.83], [5.648, 0.557, 10.231], [9.424, 4.2, 11.477], [10.016, 9.482, 6.819], [9.395, 3.806, 5.755], [9.507, 2.961, 10.398], [9.055, 5.409, 10.471], [5.123, 9.839, 12.468], [0.58, 0.2, 6.636], [6.485, 1.836, 12.458], [1.262, 1.297, 7.639], [8.175, 3.65, 8.068], [7.003, 2.709, 5.829], [6.925, 3.359, 10.385], [4.784, 5.216, 10.382], [0.353, 3.848, 6.479], [1.536, 0.612, 9.068], [5.041, 6.431, 7.546], [4.053, 1.683, 12.085], [3.737, 4.37, 6.709], [0.893, 1.936, 17.518], [5.783, 1.675, 6.138], [3.136, 2.977, 6.144], [8.262, 3.816, 12.556], [4.432, 2.27, 5.411], [9.783, 2.153, 17.438], [7.929, 3.869, 6.481], [3.215, 4.85, 10.305], [1.741, 10.412, 10.534], [6.676, 9.743, 8.095], [6.801, 7.912, 6.353], [5.627, 1.62, 7.772], [6.175, 0.134, 5.696], [2.403, 5.585, 11.488], [0.434, 5.36, 7.096], [0.163, 8.031, 6.403], [10.222, 8.514, 9.582], [0.522, 9.369, 10.684], [5.792, 4.62, 12.546], [5.852, 9.216, 17.595], [0.928, 6.899, 7.309], [2.892, 5.455, 8.886], [7.207, 5.324, 6.371], [5.361, 0.814, 11.81], [1.698, 4.927, 12.8], [2.854, 3.269, 10.414], [1.708, 3.289, 17.352], [8.259, 0.257, 20.782], [1.291, -0.073, 22.969], [10.035, 8.032, 24.979], [3.049, 6.364, 21.371], [4.64, 7.439, 17.409], [3.038, 1.344, 23.453], [9.325, 9.14, 20.51], [8.236, 2.391, 19.998], [6.54, -0.026, 24.924], [1.909, 5.879, 14.057], [10.036, 6.592, 23.456], [8.008, 7.56, 18.488], [1.515, 6.044, 19.346], [8.465, 4.089, 21.037], [4.787, 7.707, 23.166], [6.346, 6.791, 16.502], [1.43, 0.209, 20.811], [1.083, 9.161, 19.486], [4.788, 9.18, 24.554], [8.298, 5.178, 22.97], [3.037, -0.026, 24.926], [8.284, 7.704, 23.168], [7.875, 2.286, 17.995], [3.043, 1.378, 21.316], [5.694, 2.365, 18.587], [6.534, 8.033, 24.982], [4.787, 2.458, 23.162], [6.539, 5.223, 24.925], [4.788, 3.93, 24.553], [1.599, 4.799, 20.862], [6.861, 9.063, 20.926], [10.04, 5.223, 24.929], [3.038, 5.225, 24.927], [3.038, 8.034, 24.98], [8.298, -0.073, 22.97], [1.29, 5.177, 22.97], [10.04, -0.028, 24.927], [7.162, 5.651, 17.892], [1.156, 0.722, 16.408], [8.288, 2.456, 23.167], [7.832, 0.204, 18.735], [9.903, 6.508, 21.409], [1.326, 0.991, 18.817], [1.287, 7.705, 23.169], [2.885, 8.574, 17.947], [2.497, 7.778, 19.852], [3.036, 6.595, 23.455], [6.535, 6.594, 23.456], [1.288, 9.18, 24.555], [2.908, 9.199, 21.24], [3.466, 3.948, 20.477], [3.17, 6.304, 16.479], [4.792, -0.069, 22.969], [10.039, 2.783, 24.977], [8.288, 9.178, 24.555], [6.536, 2.784, 24.978], [1.29, 2.455, 23.165], [1.29, 3.929, 24.554], [8.334, 7.465, 20.622], [3.04, 2.783, 24.979], [6.574, 6.511, 21.386], [4.939, 5.555, 20.688], [6.537, 1.346, 23.454], [8.244, 5.386, 19.615], [6.114, 3.877, 20.901], [8.291, 3.929, 24.554], [4.957, 9.582, 20.985], [6.284, 1.091, 21.358], [4.845, 2.334, 20.457], [10.039, 1.342, 23.453], [4.789, 5.18, 22.968], [8.043, 9.183, 15.721], [7.668, 4.007, 17.06], [-0.088, 3.821, 20.87], [4.557, 7.754, 19.731], [9.906, 9.349, 17.53], [2.666, 7.522, 15.037], [5.307, 0.634, 17.602], [1.213, 9.648, 17.537], [1.339, 8.49, 15.871], [6.897, 1.123, 16.596], [2.815, 8.53, 13.309], [3.773, 3.594, 16.041], [7.908, 9.197, 17.513], [4.297, 8.285, 15.489], [10.131, 1.015, 21.363], [0.477, 5.378, 17.151], [5.324, 5.63, 18.632], [3.92, 0.936, 16.604], [9.16, 0.837, 14.84], [4.599, 0.31, 19.478], [6.715, 7.731, 14.275]]}, "run_times": ["melt and quench of 2 cells with the learned potential PET-MAD, 64 runs (164 atoms): 2,164 to 11,485 s each on 4 vCPUs (AMD EPYC, Intel Xeon).", "r²SCAN relaxation, 126 runs (164 atoms): 118 to 1,470 s each on 16 vCPUs (AMD EPYC, Intel Xeon).", "HSE06 single point, 4 runs (164 atoms): 446 to 1,003 s each on 16 vCPUs (AMD EPYC, Intel Xeon)."]}